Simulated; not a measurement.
{"film": "amorphous Ga₂O₃", "defect": "a proton", "series": "Protons in whole cells of amorphous In–Ga–Zn oxides, from film to film", "method": "Plane-wave PAW DFT in our DFT code, at the one k-point (¼, ¼, ¼) and at the film's own fixed lattice. r²SCAN found the structures, with the middle of a smooth cutoff at 330 eV in the searches and then at 540 eV. HSE06, DD-PBE0 and HISS are single points at those structures, at 510 eV. DD-PBE0 has 1/ε∞ = 0.307 of exact exchange, by the film's calculated ε∞, and HISS is a double range-separated hybrid. An even number of electrons was relaxed without spin, and then tested for a lower magnetic state in r²SCAN, but not in the hybrids. \"HSE06, relaxed\" has each structure converged again in HSE06. The search alone was at the k-point (½, ½, ½). A site is named by the metals about its O in the perfect film. The proton was relaxed from three starts on every O, and from more on the lower ones, with no anneal of the film. The hydride was relaxed in holes throughout the cell, and again about the lowest. A minimum or a hop wasn't kept if its atoms that move over 0.5 Å are 20 or more, and form a chain across the cell, and so join their own images. A glass can relax for good when it's disturbed. So at low or limiting minima the defect was undone and the film relaxed, and any gain of over 0.05 eV was added back there, and at each minimum that is nearer to that film than to the first. That test can miss a gain, so a low site may still owe some of its depth to one. It can also find a gain that a form hadn't taken, which puts that form too high. H⁻ was also searched at a few single sites of the same cell, at (¼, ¼, ¼) and with its hops. The lowest of those forms count too where, after tests for a chain and for a gain, they lie clearly under the others in r²SCAN or in a hybrid's single point. At −1, H was also searched throughout the cell as a hydroxyl beside two electrons that metals trap, mostly by drawing two metals together as the O between them made way. That search was at (¼, ¼, ¼), and passed over any form whose undoing left the glass itself lower. Each such form has its own correction for images. It had no hops, so how fast it arises is unknown. Hops between those minima were then tried in rounds, the likeliest to carry the flow first, by nudged elastic bands or from guessed saddles, and each saddle was converged and relaxed down both sides. It gets the lesser of their gains, and lies no lower than either. A converged elastic band also joins its own ends, at its top, and a low one that failed to was run longer, with twice the images. A band can step over a narrow saddle or a gain, or pass through a minimum or a hop that spans the cell, and so may join its ends too low. The search paired only minima whose O lie within 3.5 Å in the perfect film, and tried at most two hops between two O. But the film can shift two O together, so a last stage also allowed pairs whose O lie further apart, and any hop that was guessed to be low. It tried those that were likely to lower the way across, in up to six rounds. The long-range barrier is the top of the lowest way that was found from a site to its own periodic image, over the cell's lowest site, without the zero-point energy. The diffusivity D is that of one defect in equilibrium on the whole periodic network, as the mean of three axes. The search aims at the lowest way in any direction, so D is often that of one channel, which repeats from cell to cell. Rates are from harmonic transition-state theory with quantum modes and no thermal expansion, times Skodje and Truhlar's tunnelling factor for a parabolic barrier. A prefactor is one saddle's rate divided by exp(−barrier/kT), so it includes the zero-point energy, which the barrier leaves out. Every method's rate has r²SCAN's prefactor, in which any other mode within 15 cm⁻¹ of zero counts as 15. The modes are the whole cell's, at the search's settings. A site's share of the time includes its vibrations' free energy, and a rate from the lowest site counts only for that site's share. Only the sites and saddles that matter most were converged at 540 eV, and have their own hybrids and modes. The rest keep the search's energies, moved as those moved on average, though a hybrid can reorder them by a few tenths of an eV. A linear fit of ours, of the hybrids' energies to interatomic distances, then picked any further minima of charge +1 that a hybrid might put under the lowest, and up to three of those were converged too. One was passed over if it lay in another relaxed film, or if its own or a neighbour's undoing showed a gain in r²SCAN, or by that fit one of over half its depth in a hybrid. No value is the fit's. It also picked saddles to converge, where their assumed heights made a hybrid's way across seem too low or too high. A step's free energy is never taken as lower than that of either end. Where unconverged minima more than halved D in that way, the weightiest were converged too. A missed hop would make D too low, and a missed deeper site too high. A real film also has rarer and deeper sites than one cell, and other defects that trap, so fewer defects should move more slowly there. A formation energy has the Fermi level at the same method's conduction edge, with the atoms at rest, counts O from ½O₂ and H from ½H₂, and has Kumagai and Oba's correction for a charge's images, as the mean over the cell's converged structures at that charge. The level is the Fermi level at which the lowest forms that were found at the two charges tie, wherever they lie in the cell. It's counted from that edge, so one in the gap is negative. D at the edge is for the Fermi level at the conduction edge, if the proton freely becomes the cell's lowest hydride or, where that was searched, its lowest hydroxyl beside two trapped electrons, which are assumed not to move. It counts H's own three modes in each. A hydride can in fact hop, which may raise it by several decades where the (+1/−1) level is in the gap, while a lower form at −1 would lower it. In, Ga and Zn count as bonded to O within 2.65, 2.35 and 2.5 Å, and to H within 2.45, 2.2 and 2.25. A bond to O is broken or made if it passes that by 0.15 Å on both sides.", "film's_making": "The film is modelled by 8 cubic, periodic and stoichiometric cells of 180 atoms, with no surface and no hydrogen of their own. A learned potential cooled each from a melt, at 10 K/ps from 1,900 to 700 K, at no pressure. r²SCAN relaxed the cells to zero pressure, though a cube keeps a shear stress of about 1 GPa, and aged them: it put a vacancy (neutral, and +2) or a proton at each O, or a hydride beside each metal atom, relaxed, undid that and relaxed again, and kept any form that was over 0.04 eV lower with no O–O or metal–metal bond. A wider search can still find lower ones. A sputtered or ALD film isn't made so, and its structure may differ.", "known_errors": "In six cells of different compositions, r²SCAN's search went on with more starts at every O and about 70% more hops, but within its limits on which minima it pairs. That moved the barrier by at most 0.04 eV (3%), and D at 300 °C by at most 0.4 of a decade. An anneal by a learned potential, of 32 ps at up to 900 K, then led to a deeper site in two, by 0.12 and 0.18 eV (9 and 15% of the barrier, and about a decade in D), or in all six, by up to 0.5, if changes that span the cell count. In 14 cells the lowest site and the two weightiest saddles were converged again in a cell eight times as large, in r²SCAN at the lower cutoff and with no new search. The heights of 27 saddles moved by 0.12 eV (root mean square; 9% of the mean barrier), and by up to 0.3, while 1 didn't converge. None of those cells was of lowered density. Some of a site's depth in a hybrid may be a gain of the film's that r²SCAN lacks. The remaining tests were of single hops in such films. At the full cutoff and with opposite finite differences, 12 hops' r²SCAN prefactors moved by 0.08 of a decade (root mean square; 20%), but the harmonic approximation itself wasn't tested. At the same structures, 31 r²SCAN barriers differed in VASP by 0.05 eV (root mean square; 6%). Against the RPA at the same structures, 36 barriers of defects with H were on average 12% lower in r²SCAN, and 7 to 8% in HSE06 and DD-PBE0, while HISS's scattered by 12%. For 24 of bare vacancies, the root mean square difference was 5% in HSE06 and DD-PBE0, 10% in r²SCAN and 14% in HISS.", "lab_check": "For H⁺ in crystalline In₂O₃, HSE06's diffusivity at 450 °C was 6 times the measured one, within our bar of 30 times, but its activation energy was 44% (0.21 eV) too high, which misses our bar of 25%. In amorphous InGaZnO₄, HSE06's diffusivity (a geometric mean of eight cells) was off from four measured ones by a factor of 12 (from the logarithms' root mean square), within the bar of 30, being about 12 times too low at 100 °C and 19 times too high at 400. Its activation energy was 54% (0.44 eV) over the slope through those four, which misses the bar of 25%, and the other methods' were 46 to 68% over. The search was widened after the first comparison, in which HSE06 had a factor of 14 and 61%. The four are from one study, by way of a later paper's figure, of films rich in H whose ratio we took to be 1:1:1, and don't lie on one line: deuterium's slope up to 200 °C is 0.89 eV, and H's from 300 °C is 1.29. In crystalline ZnO, where we set no bar as measured slopes disagree, HSE06's diffusivity at 300 °C was about 85 times two measured ones, which traps may lower. Models of films' anneals and transistors' drift that were built on like calculations have missed their tests against measurements.", "cell": {"name": "cell 6", "atoms": "Ga72 O108", "side_Å": 12.91, "film's_density_g/cm³": 5.26, "defects_per_cm³": "5e+20"}, "search": "480 relaxations and 387 tried hops (27 of them in the last stage) gave 313 minima and 282 saddles that were kept. Of those, 2 sites and 15 tops were converged at 540 eV and kept, which in r²SCAN at 300 °C have 100% of the defect's time and 56% of the resistance. The main ones are given.", "lowest_sites": [{"site": "O 88 (Ga3)", "hydrogen": [{"nearest_O_Å": 0.967, "next_O_Å": 2.06, "between_those_O_Å": 2.57, "nearest_O's_metals": "Ga at 1.85 Å (5 O), Ga at 2.16 Å (6 O)", "Bader_charge_e": 0.61}], "film's_change": {"furthest_move": "Ga by 1.97 Å", "move_over_0.5_Å": "3 Ga and 8 O", "bonds_broken": "6 Ga–O", "bonds_made": "8 Ga–O"}, "over_the_lowest_eV": {"r²SCAN": 0.0, "HSE06": 0.0, "DD-PBE0": 0.0, "HISS": 0.0, "HSE06, relaxed": 0.0}, "share_of_the_defect's_time_in_r²SCAN": {"100 °C": "99%", "400 °C": "96%"}}, {"site": "O 88 (Ga3)", "hydrogen": [{"nearest_O_Å": 0.968, "next_O_Å": 2.12, "between_those_O_Å": 2.59, "nearest_O's_metals": "Ga at 1.86 Å (5 O), Ga at 2.10 Å (6 O)", "Bader_charge_e": 0.62}], "film's_change": {"furthest_move": "Ga by 1.78 Å", "move_over_0.5_Å": "3 Ga and 5 O", "bonds_broken": "4 Ga–O", "bonds_made": "8 Ga–O"}, "over_the_lowest_eV": {"r²SCAN": 0.13, "HSE06": 0.19, "DD-PBE0": 0.26, "HISS": 0.39, "HSE06, relaxed": 0.2}, "share_of_the_defect's_time_in_r²SCAN": {"100 °C": "1%", "400 °C": "3%"}}], "lowest_way_across_in_r²SCAN": {"steps": 27, "sites": "O 160 (Ga3), O 120 (Ga3), O 127 (Ga3), O 118 (Ga3), O 164 (Ga2), O 122 (Ga3), O 83 (Ga2), O 125 (Ga3), O 135 (Ga3), O 114 (Ga3), O 166 (Ga3), O 101 (Ga2), O 160 (Ga3)"}, "limiting_steps": [{"step": "the proton moves to another O", "top": "a saddle", "sites": ["Ga2", "Ga3"], "H_moves_Å": 1.1, "film's_change": {"furthest_move": "O by 0.79 Å", "move_over_0.5_Å": "2 O"}, "hydrogen": [{"nearest_O_Å": 1.105, "next_O_Å": 1.35, "between_those_O_Å": 2.34, "nearest_O's_metals": "Ga at 1.84 Å (5 O), Ga at 1.89 Å (5 O)", "Bader_charge_e": 0.6}], "atoms_within_3.5_Å_of_the_moving_H_xyz": "H 0.00 0.00 0.00; O 0.63 -0.90 -0.15; O -1.24 0.51 -0.19; Ga -1.08 -1.37 -0.78; Ga 2.18 0.07 -0.31; O 1.72 1.93 -0.34; O 0.25 1.70 1.98; O 0.30 -1.49 2.33; Ga 1.07 0.15 2.67; O 1.73 0.19 -2.34; Ga 1.03 1.90 -2.04; Ga -1.62 1.61 1.97; O 2.56 0.25 1.59; O -2.34 -1.86 0.58; Ga -2.12 1.91 -1.11; O -1.18 -1.10 -2.66; Ga -1.58 -1.61 2.27; O -0.73 2.04 -2.51; O -1.76 0.06 2.99", "imaginary_wavenumber_cm⁻¹": 274, "over_the_lowest_site_eV": {"r²SCAN": 1.48, "HSE06": 1.42, "DD-PBE0": 1.43, "HISS": 1.41, "HSE06, relaxed": 1.42}, "prefactor_from_r²SCAN's_lowest_site_THz": {"100 °C": 15.0, "200 °C": 10.0, "300 °C": 7.6, "400 °C": 6.1}, "share_of_the_network's_resistance_in_r²SCAN": {"100 °C": "7%", "400 °C": "18%"}}, {"step": "the proton turns on its O", "top": "a saddle", "sites": ["Ga3"], "H_moves_Å": 2.3, "film's_change": {"furthest_move": "O by 0.44 Å"}, "hydrogen": [{"nearest_O_Å": 0.959, "next_O_Å": 2.0, "between_those_O_Å": 2.63, "nearest_O's_metals": "Ga at 1.88 Å (6 O), Ga at 1.91 Å (5 O)", "Bader_charge_e": 0.58}], "atoms_within_3.5_Å_of_the_moving_H_xyz": "H 0.00 0.00 0.00; O 0.01 0.73 -0.62; O 0.71 -1.80 -0.51; Ga -1.36 -1.59 -0.84; Ga 1.15 2.03 0.12; Ga 0.56 -1.89 1.35; O -1.28 -1.84 1.07; Ga -1.63 1.53 -1.18; O -2.51 -0.04 -0.55; O 1.39 -0.51 2.18; O 0.30 2.05 1.91; O 2.87 1.26 0.77; O 1.76 2.13 -1.84; O -0.56 3.27 -0.47; Ga 0.71 0.81 3.25; O -1.58 -1.40 -2.74", "imaginary_wavenumber_cm⁻¹": 590, "over_the_lowest_site_eV": {"r²SCAN": 1.61, "HSE06": 1.51, "DD-PBE0": 1.46, "HISS": 1.28, "HSE06, relaxed": 1.51}, "prefactor_from_r²SCAN's_lowest_site_THz": {"100 °C": 4.1, "200 °C": 5.4, "300 °C": 6.4, "400 °C": 7.0}, "share_of_the_network's_resistance_in_r²SCAN": {"100 °C": "9%", "400 °C": "11%"}}, {"step": "the proton turns on its O", "top": "a shallow minimum, from which the path falls with no saddle", "sites": ["Ga3"], "H_moves_Å": 1.68, "film's_change": {"furthest_move": "O by 0.51 Å", "move_over_0.5_Å": "1 O"}, "hydrogen": [{"nearest_O_Å": 1.03, "next_O_Å": 1.53, "between_those_O_Å": 2.4, "nearest_O's_metals": "Ga at 1.86 Å (5 O), Ga at 1.90 Å (5 O)", "Bader_charge_e": 0.6}], "atoms_within_3.5_Å_of_the_moving_H_xyz": "H 0.00 0.00 0.00; O 0.54 -0.84 -0.25; O -1.39 0.58 -0.25; Ga -1.21 -1.26 -0.88; Ga 2.10 0.16 -0.44; O 0.14 1.76 1.86; O 1.61 2.00 -0.45; O 0.19 -1.42 2.22; Ga 0.97 0.22 2.57; O 2.46 0.32 1.48; O 1.61 0.27 -2.44; Ga -1.73 1.65 1.81; Ga 0.91 1.98 -2.15; O -2.45 -1.80 0.48; Ga -1.69 -1.55 2.16; O -1.29 -1.01 -2.76; Ga -2.25 1.98 -1.21; O -1.89 0.13 2.87; O -0.85 2.11 -2.61", "over_the_lowest_site_eV": {"r²SCAN": 1.47, "HSE06": 1.41, "DD-PBE0": 1.41, "HISS": 1.4, "HSE06, relaxed": 1.41}, "share_of_the_network's_resistance_in_r²SCAN": {"100 °C": "7%", "400 °C": "12%"}}, {"step": "the proton moves to another O", "top": "a saddle", "sites": ["Ga2", "Ga3"], "H_moves_Å": 2.88, "film's_change": {"furthest_move": "Ga by 0.77 Å", "move_over_0.5_Å": "1 Ga and 1 O", "bonds_broken": "1 Ga–O", "bonds_made": "2 Ga–O"}, "hydrogen": [{"nearest_O_Å": 1.096, "next_O_Å": 1.35, "between_those_O_Å": 2.39, "nearest_O's_metals": "Ga at 1.87 Å (4 O), Ga at 2.03 Å (5 O)", "Bader_charge_e": 0.6}], "atoms_within_3.5_Å_of_the_moving_H_xyz": "H 0.00 0.00 0.00; O 0.20 0.75 -0.78; O -0.24 -0.43 1.26; Ga -1.59 0.85 1.00; Ga 1.96 0.83 -0.17; O -0.44 -2.20 -0.79; Ga -0.25 -2.32 1.14; O -2.70 0.00 -0.13; Ga 1.33 -1.87 -1.50; O 2.55 -0.89 -0.46; Ga -0.22 0.52 -2.75; Ga -2.15 -1.49 -1.23; O 2.49 0.78 1.57; O 0.98 -0.84 -2.99; O -1.90 -0.18 -2.67; O 1.60 -2.65 1.18; Ga 2.75 -1.18 1.58; O -1.89 2.76 0.79", "imaginary_wavenumber_cm⁻¹": 251, "over_the_lowest_site_eV": {"r²SCAN": 1.66, "HSE06": 1.64, "DD-PBE0": 1.71, "HISS": 1.8, "HSE06, relaxed": 1.65}, "prefactor_from_r²SCAN's_lowest_site_THz": {"100 °C": 24.0, "200 °C": 15.0, "300 °C": 10.0, "400 °C": 8.0}, "share_of_the_network's_resistance_in_r²SCAN": {"100 °C": "0%", "400 °C": "1%"}, "sets_the_barrier_in": ["r²SCAN", "DD-PBE0"]}, {"step": "the proton turns on its O", "top": "a saddle", "sites": ["Ga3"], "H_moves_Å": 2.08, "film's_change": {"furthest_move": "O by 0.44 Å"}, "hydrogen": [{"nearest_O_Å": 0.967, "next_O_Å": 2.35, "between_those_O_Å": 3.14, "nearest_O's_metals": "Ga at 1.87 Å (4 O), Ga at 2.01 Å (5 O)", "Bader_charge_e": 0.56}], "atoms_within_3.5_Å_of_the_moving_H_xyz": "H 0.00 0.00 0.00; O 0.25 0.76 0.54; Ga -1.23 0.47 1.86; Ga 2.08 0.52 0.88; O -0.19 -2.33 0.21; Ga -0.11 0.03 -2.44; O -1.70 -0.55 -1.79; O -2.41 -0.43 0.80; O 1.15 -1.23 -2.14; Ga -1.95 -1.88 -0.33; Ga 1.54 -2.20 -0.61; O 0.46 1.79 -2.14; O -0.12 -0.84 2.76; O 2.66 -1.16 0.44; Ga -0.01 -2.61 2.13; O 2.85 1.80 -0.13; O -1.74 2.41 1.63", "imaginary_wavenumber_cm⁻¹": 206, "over_the_lowest_site_eV": {"r²SCAN": 1.66, "HSE06": 1.65, "DD-PBE0": 1.7, "HISS": 1.76, "HSE06, relaxed": 1.65}, "prefactor_from_r²SCAN's_lowest_site_THz": {"100 °C": 9.1, "200 °C": 9.0, "300 °C": 8.9, "400 °C": 8.8}, "share_of_the_network's_resistance_in_r²SCAN": {"100 °C": "0%", "400 °C": "0%"}, "sets_the_barrier_in": ["HSE06", "HSE06, relaxed"]}, {"step": "the proton moves to another O, with its O–H bond whole at the top", "top": "a saddle", "sites": ["Ga2", "Ga3"], "H_moves_Å": 2.91, "film's_change": {"furthest_move": "O by 0.50 Å", "bonds_broken": "4 Ga–O", "bonds_made": "2 Ga–O"}, "hydrogen": [{"nearest_O_Å": 0.97, "next_O_Å": 2.14, "between_those_O_Å": 2.64, "nearest_O's_metals": "Ga at 1.86 Å (4 O), Ga at 1.94 Å (4 O)", "Bader_charge_e": 0.61}], "atoms_within_3.5_Å_of_the_moving_H_xyz": "H 0.00 0.00 0.00; O 0.12 0.76 0.60; O 1.88 -0.64 -0.79; Ga 1.07 0.57 -1.95; Ga 1.47 0.33 1.79; O -0.40 -0.35 -2.51; Ga -0.27 2.59 0.07; O 0.45 2.37 -1.63; O -2.78 0.19 -0.99; O 0.64 -2.91 0.15; O -2.09 0.17 2.18; Ga -2.90 -0.54 0.74; O -2.19 -2.24 0.50; O 1.65 -1.31 2.62; Ga 1.99 -2.47 -1.19; Ga -2.24 -1.04 -2.36; O -1.85 2.73 1.01", "imaginary_wavenumber_cm⁻¹": 133, "over_the_lowest_site_eV": {"r²SCAN": 1.73, "HSE06": 1.72, "DD-PBE0": 1.76, "HISS": 1.79, "HSE06, relaxed": 1.71}, "prefactor_from_r²SCAN's_lowest_site_THz": {"100 °C": 3.6, "200 °C": 3.5, "300 °C": 3.4, "400 °C": 3.3}, "share_of_the_network's_resistance_in_r²SCAN": {"100 °C": "0%", "400 °C": "0%"}, "sets_the_barrier_in": ["HISS"]}], "long-range_barrier_eV": {"r²SCAN": 1.67, "HSE06": 1.65, "DD-PBE0": 1.71, "HISS": 1.79, "HSE06, relaxed": 1.65}, "its_range_across_methods": {"eV": 0.14, "percent_of_their_mean": 8}, "that_barrier_plus_the_lowest_site's_formation_energy_eV": {"r²SCAN": 0.89, "HSE06": 1.12, "DD-PBE0": 1.65, "HISS": 1.53, "HSE06, relaxed": 1.18}, "level_(+1/−1)_between_the_lowest_forms,_with_H⁻_alone_at_−1,_from_the_conduction_edge_eV": {"r²SCAN": 0.61, "HSE06": 0.37, "DD-PBE0": -0.19, "HISS": -0.12, "HSE06, relaxed": 0.33}, "that_level_with_the_lower_of_H⁻_and_a_hydroxyl_beside_two_trapped_electrons_eV": {"r²SCAN": 0.45, "HSE06": 0.18, "DD-PBE0": -0.34, "HISS": -0.15, "HSE06, relaxed": 0.14}, "methods_agree_on_that_one's_sign": false, "diffusivity": {"100 °C": {"log10_of_D_in_cm²/s": {"r²SCAN": -22.5, "HSE06": -23.0, "DD-PBE0": -24.0, "HISS": -25.0, "HSE06, relaxed": -22.7}, "range_in_decades": 2.5, "log10_of_D_at_the_edge": {"r²SCAN": -22.5, "HSE06": -23.0, "DD-PBE0": -33.1, "HISS": -30.0, "HSE06, relaxed": -22.7}, "proton's_over_deuteron's_in_r²SCAN": 1.5}, "200 °C": {"log10_of_D_in_cm²/s": {"r²SCAN": -18.1, "HSE06": -18.4, "DD-PBE0": -19.2, "HISS": -20.0, "HSE06, relaxed": -18.3}, "range_in_decades": 1.9, "log10_of_D_at_the_edge": {"r²SCAN": -18.1, "HSE06": -18.4, "DD-PBE0": -26.4, "HISS": -24.0, "HSE06, relaxed": -18.3}, "proton's_over_deuteron's_in_r²SCAN": 1.5}, "300 °C": {"log10_of_D_in_cm²/s": {"r²SCAN": -15.2, "HSE06": -15.4, "DD-PBE0": -16.1, "HISS": -16.8, "HSE06, relaxed": -15.4}, "range_in_decades": 1.5, "log10_of_D_at_the_edge": {"r²SCAN": -15.2, "HSE06": -15.4, "HSE06, relaxed": -15.4}, "proton's_over_deuteron's_in_r²SCAN": 1.6}, "400 °C": {"log10_of_D_in_cm²/s": {"r²SCAN": -13.2, "HSE06": -13.4, "DD-PBE0": -13.9, "HISS": -14.5, "HSE06, relaxed": -13.3}, "range_in_decades": 1.3, "log10_of_D_at_the_edge": {"r²SCAN": -13.2, "HSE06": -13.4, "DD-PBE0": -19.0, "HISS": -17.4, "HSE06, relaxed": -13.3}, "proton's_over_deuteron's_in_r²SCAN": 1.6}}, "Arrhenius_fit_of_D": {"activation_energy_eV": {"r²SCAN": 1.54, "HSE06": 1.6, "DD-PBE0": 1.68, "HISS": 1.74, "HSE06, relaxed": 1.56}, "log10_of_D0_in_cm²/s": {"r²SCAN": -1.7, "HSE06": -1.4, "DD-PBE0": -1.3, "HISS": -1.5, "HSE06, relaxed": -1.6}}, "notes": ["The defect was undone at 61 minima of charge +1, and the film gained under 0.05 eV at each.", "At 1 of these sites and saddles the modes failed, or didn't suit a minimum or a saddle, so the others' stand in."], "run_times": ["rough r²SCAN relaxations of a search, in our DFT code, 62 runs (180 atoms): 39 to 194 s each on 4 vCPUs (AMD EPYC, Intel Xeon).", "rough r²SCAN searches for saddles, from guesses or nudged elastic bands, with their descents, in our DFT code, 120 runs (181 atoms): 869 to 5,002 s each on 4 vCPUs (AMD EPYC, Intel Xeon).", "rough r²SCAN nudged elastic bands with twice the images, and their saddles and descents, in our DFT code (181 atoms): 2,085 s on 8 vCPUs (AMD EPYC).", "rough r²SCAN searches for saddles, from guesses or nudged elastic bands, with their descents, in our DFT code, 27 runs (181 atoms): 72 to 1,249 s each on 8 vCPUs (AMD EPYC, Intel Xeon).", "rough r²SCAN relaxations of a search, in our DFT code, 5 runs (180 atoms): 25 to 67 s each on 8 vCPUs (AMD EPYC).", "r²SCAN relaxation and single point, in our DFT code, 2 runs (181 atoms): 11 to 15 s each on one H200.", "single points in HSE06, DD-PBE0, HISS, with the search for lower states, in our DFT code, 11 runs (181 atoms): 35 to 48 s each on one H200.", "HSE06 relaxation and single point, in our DFT code, 2 runs (181 atoms): 20 to 24 s each on one H200.", "the whole cell's rough r²SCAN force constants, by finite differences, in our DFT code, 11 runs (181 atoms): 113 to 140 s each on one H200.", "r²SCAN saddle search and single point, in our DFT code, 9 runs (181 atoms): 12 to 14 s each on one H200.", "HSE06 saddle search and single point, in our DFT code, 9 runs (181 atoms): 25 to 58 s each on one H200.", "the molecule H₂ in each method, in our DFT code (2 atoms): 47 s on one H200.", "r²SCAN saddle search and single point, in our DFT code, 5 runs (181 atoms): 218 to 281 s each on 8 vCPUs (AMD EPYC).", "single points in HSE06, DD-PBE0, HISS, with the search for lower states, in our DFT code, 6 runs (181 atoms): 39 to 46 s each on one H100.", "HSE06 saddle search and single point, in our DFT code, 5 runs (181 atoms): 28 to 37 s each on one H100.", "the whole cell's rough r²SCAN force constants, by finite differences, in our DFT code, 5 runs (181 atoms): 134 to 158 s each on one H100.", "r²SCAN relaxation and single point, in our DFT code (181 atoms): 228 s on 8 vCPUs (AMD EPYC).", "HSE06 relaxation and single point, in our DFT code (181 atoms): 23 s on one H100."]}